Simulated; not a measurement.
{"formula": "Ca2MnIr3", "space_group": "R-3m", "property": "a calculation that gave no result", "of": {"calculation": "magnetocrystalline anisotropy", "settings": {"functional": "r2SCAN", "self-consistent": false}}, "method": {"name": "magnetocrystalline anisotropy, for the crystal as relaxed in r²SCAN", "program": "dft"}, "notes": ["The remaining notes are on the crystal's structure and ground state.", "r²SCAN can give a metal moments that are too large, or that the real one lacks, and can choose the wrong order."], "caution": "The crystal's structure or ground state is in some doubt; see the notes after the results.", "structure": {"cell": {"a": 5.446, "c": 12.493}, "sites": [["Ca", "6c", 0, 0, 0.3769], ["Mn", "3a", 0, 0, 0], ["Ir", "9d", 0.5, 0, 0.5]], "relaxed_in": "r²SCAN", "starting_structure": "a calculated one from the Alexandria database"}, "ground_state": {"method": "r²SCAN", "program": "dft", "energy_above_hull_meV_per_atom": 0, "magnetic_order": "antiferromagnetic"}, "notes_on_the_results": {"notes": ["The anisotropy is not settled, since the finest k-mesh gives K = 0.84 MJ/m³, but only to within about 1.01. Spin–orbit coupling is added to the collinear state by second variation. In r²SCAN the spin moments within atomic spheres are Mn ±3.61 μB. The finest k-mesh has 5,400 points, with 123 empty bands and a smearing of 0.1 eV.", "The remaining notes are on the crystal's structure and ground state.", "In its magnetic order, a distortion strains the crystal by up to 0.3%, which is averaged out in the structure that is given."]}, "run_times": {"this_calculation": ["r²SCAN single point with force-theorem magnetic anisotropy, 3 runs (12 atoms, 200 k-points, spin-polarised): from 55 s to 13 min (5,400-point k-mesh for the non-self-consistent bands) on 16 vCPUs (AMD EPYC), summing to 17 min.", "pymatgen, Ewald sums of magnetic dipoles: 2 s on 4 vCPUs (AMD EPYC).", "Together these used 4.6 vCPU-hours."]}}